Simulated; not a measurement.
{"formula": "SrRhAg", "space_group": "Imma", "property": "relaxed structure and formation energy", "method": {"name": "r²SCAN", "program": "dft", "known_error": "On alloys and other crystals with few anions or none in our tests, it missed measured formation enthalpies by 0.05 eV per atom and volumes by 1.5% on average. Its competing phases and elements may have used any of our builds. Put on one zero, their energies agreed within 0.13 meV per atom in nine of ten, but about one magnetic run in fifty ended in another state."}, "notes": ["A learned potential took the relaxation's first steps, and DFT finished it. No distortion of lower symmetry was looked for, except any that an order of spins or orbitals brings, so the crystal may be unstable against one.", "The hull is built from a list of measured and predicted phases of these elements, in the same method. Most of those were relaxed by a learned potential and then loosely by DFT, which in a few left the potential's cell as it was.", "In our tests the cohesive energies of 22 transition metals missed by 0.4 eV per atom on average, and a compound carries its elements' errors in proportion.", "The states at the Fermi level are averaged over about 0.1 eV.", "The formation energy is relative to fcc Sr (ferromagnetic in r²SCAN, unlike the real metal; the moments lower that metal by about 8 meV per Sr atom), fcc Rh and fcc Ag.", "Our list of phases has no other structure of this formula, so none was compared."], "structure": {"cell": {"a": 5.589, "b": 5.642, "c": 7.922}, "sites": [["Sr", "4e", 0, 0.25, 0.6326], ["Rh", "4a", 0, 0, 0], ["Ag", "4c", 0.25, 0.25, 0.25]], "relaxed_in": "r²SCAN", "before_relaxation": {"source": "a calculated one from the Alexandria database", "space_group": "Imma", "cell": {"a": 5.667, "b": 5.667, "c": 8.013}, "sites": [["Sr", "4e", 0, 0.25, 0.6326], ["Rh", "4a", 0, 0, 0], ["Ag", "4c", 0.25, 0.25, 0.25]]}}, "values": {"formation_energy_eV_per_atom": -0.234, "energy_above_hull_meV_per_atom": 49, "cohesive_energy_eV_per_atom": 3.6, "band_gap_eV": 0.0, "states_at_fermi_level_per_eV_per_atom": 0.71, "unenhanced_sommerfeld_coefficient_mJ_per_K2_per_mol_of_atoms": 1.68, "density_g_per_cm3": 7.93, "volume_Å3_per_atom": 20.82, "magnetic_order": "none", "dimensions_of_bonding": 3, "is_polar": false, "nearest_neighbours_Å": {"Ag–Ag": 2.79, "Rh–Ag": 2.8, "Sr–Rh": 3.23}, "neighbours": {"Sr": "6 Rh (2 at 3.23 and 4 at 3.30 Å), 6 Ag (4 at 3.28 and 2 at 3.34 Å) and 4 Sr (2 at 3.36 and 2 at 3.52 Å)", "Rh": "4 Ag at 2.80 Å, 2 Rh at 2.82 Å and 6 Sr (2 at 3.23 and 4 at 3.30 Å) [icosahedron]", "Ag": "2 Ag at 2.79 Å, 4 Rh at 2.80 Å and 6 Sr (4 at 3.28 and 2 at 3.34 Å) [icosahedron]"}, "lowest_mixture_of_other_formulas": [{"formula": "SrAg2", "space_group": "Imma", "share_of_atoms": 0.5, "formation_energy_eV_per_atom": -0.287, "structure_is_from": "the Materials Project"}, {"formula": "SrRh2", "space_group": "Fd-3m", "share_of_atoms": 0.5, "formation_energy_eV_per_atom": -0.278, "structure_is_from": "the Materials Project"}], "energy_above_that_mixture_meV_per_atom": 49}, "notes_on_the_results": {"notes": ["No lower state came from starting with parallel or opposed spins."]}, "run_times": {"relaxation_and_ground_state": ["The learned potential PET-MAD, first guess at the structure, which DFT may not use (6 atoms): 13 s on 4 vCPUs (AMD EPYC).", "r²SCAN single point, 10 runs: from 9 s (6 atoms, 300 k-points, light settings) to 27 s (12 atoms, 150 k-points, spin-polarised, light settings) on 4 vCPUs (AMD EPYC), summing to 2.6 min.", "r²SCAN single point, 2 runs (12 atoms, 192 k-points, spin-polarised, light settings): 15 to 22 s each on 16 vCPUs (AMD EPYC).", "r²SCAN relaxation (6 atoms, 300 k-points, 5 steps): 19 s on 4 vCPUs (AMD EPYC).", "r²SCAN single point with band energies (6 atoms, 7×7×7 k-mesh, bands at 280 k-points): 7 s on 16 vCPUs (AMD EPYC).", "Together these used 24 vCPU-minutes."]}}